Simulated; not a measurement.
{"what": "The least recoil energy that knocks OH off a surface, as in sputtering and in the ion step of plasma atomic layer etching", "surface": "amorphous Si₂N₂O with 1.7 NH₂, 3.4 OH and 3.4 NH per nm²", "kick": "It's given to the group OH, led by its O, along the outward normal. All its atoms get the same velocity, whereas a real collision usually hits one. Of a recoil of the O alone, only 94% would be the motion of the group as a whole, so its threshold could be quite different.", "series": "Other records change the material, its ending, the modifier, its coverage, the kicked atoms or the angle.", "method": "Born–Oppenheimer molecular dynamics in plane-wave PAW DFT, with r²SCAN in VASP, a cutoff of 400 eV and no dipole correction. It has Γ alone, Gaussian smearing of 0.08 eV, whose free energy it follows, and the PAW files H, N, O and Si.", "search": "The kicked atoms are given one common velocity, and the rest start still, at 0 K. Velocity Verlet moves them on VASP's forces, with no thermostat and a time step that keeps each move under about 0.1 Å. As bonds stretch, the electrons are solved again from spin-polarised starts, and a lower state is taken. A trial near the threshold then goes back to about where that state became the lower. The energy that it still gains is added to the outward motion of the kicked atoms and their ligands. A trial ends once the leading atom has turned back, or has come clear, with whatever it carries, by 2.5 Å more than the covalent radii's sum and at least 4 Å, or by 0.8 Å less once it's over the whole slab and pulled by under 0.2 eV/Å. One that does neither in 1.6 ps or 700 steps, or that nears the slab's next image, counts as not leaving. One that is clear counts as leaving if it has energy to spare. That is its kinetic energy along the normal, less the binding that remains and the numerical drift of the total energy, of which a hot molecule, or one with atoms that weren't kicked, is charged only its rise's share. The binding comes from the slab and the fragment calculated apart, each neutral and as it stands. Kicks are tried until one that takes it off and one that doesn't lie within 6%. That assumes that a stronger kick never does less, which can fail where the atom runs into others or can take them with it. Where that seemed likely, a weaker kick was tried too.", "limits": "This is one site and one direction, and counts only the first flight. What leaves is taken to be neutral, and the electrons stay in their lowest state that was found. Their total spin is free to change, which a real flight may be too quick for, and would then cost more. There are no vibrations, which would spread the threshold, and no spin–orbit coupling, which would lower it for a heavy open-shell atom. It isn't the ion energy at which sputtering begins, since an ion passes on only part of its energy, and that has to be turned outwards.", "check_against_measurements": "Three thresholds in r²SCAN were checked against electron-beam damage. A threshold's largest part is the energy to free an atom, which was checked by 24 elements' cohesive energies, without zero-point or spin–orbit terms. In r²SCAN those are a mean of 0.36 eV (6%) off, and the differences between elements 0.51 eV (25%), of which 94% have the right sign. The three thresholds meet the marks that were set beforehand, and those differences miss theirs, of 20%. Neither check has a surface of this sort, so it's unchecked.", "slab": "H₂₄N₃₈O₁₈Si₃₅, over 118 Å². The slab was cut from a glass that learned NEP potentials quenched from the melt, and that r²SCAN+rVV10 relaxed to zero stress. Its lower part is held, and the cut bonds there are capped with H. The learned PET-MAD-S 1.6 annealed both the glass and the slab's top, and r²SCAN+rVV10 then chose among several forms. This is one patch of 1.2 nm² of one glass, whose sites differ from each other and from other patches'. Its top has tetrahedra that share an edge, which may be unusually reactive. A search found a rearranged form of the unmodified surface that r²SCAN+rVV10 puts 2.60 eV a cell lower, which wasn't used. Its lattice is r²SCAN+rVV10's, from our DFT code. Its free atoms were relaxed in r²SCAN in VASP, to a largest force of 0.03 eV/Å.", "threshold_in_r²SCAN": {"eV": 7.38, "between_eV": [7.227, 7.624], "found": "where the spare energy vanishes, by interpolation", "the_O_leaves_just_above_it_as": "OH", "ratio_to_the_frozen_removal_energy": 1.23}, "the_kicked_atoms": {"about": "In r²SCAN, before the kick. Bonds are judged by distance, up to 1.25 times the covalent radii's sum, but none is counted between a compound's cations, and only one for an H on a non-metal. Bader's charges scatter by about 0.1 e between like atoms.", "kicked_mass_Da": 17.0, "depth_of_the_O_under_the_highest_atom_Å": 1.02, "bonds_to_the_rest_Å": {"O–Si": [1.62]}, "bonds_within_the_group_Å": {"O–H": [0.98]}, "Bader_charges_e": {"the_kicked_O": -1.49, "the_whole_group": -0.82, "mean_of_the_atoms_that_hold_it": {"Si": 3.14}}, "the_slab's_gap_on_these_k_points_eV": 4.48}, "frozen_removal_energy": {"about": "The energy to take the kicked atoms far away with every atom frozen, theirs and the slab's, as single points on the r²SCAN structure. The slab and the free atoms are each neutral, and each the lowest that a few starting spins led to. The other methods start from r²SCAN's electronic states, and only rVV10 has long-range dispersion. Nothing relaxes, so it's more than a desorption energy.", "eV": {"r²SCAN": 6.0, "r²SCAN+rVV10": 6.08, "PBEsol": 6.33, "RPBE": 5.55, "HSE06": 5.93}, "the_methods": "agree that it costs energy", "spread_eV": 0.77, "spread_%_of_r²SCAN's": 12.9, "moments_in_r²SCAN_μB": {"free OH": 1, "the slab that is left": 1.0}}, "trials_in_r²SCAN": [{"kick_eV": 7.227, "outcome": "OH comes clear, but would fall back", "after_fs": 102, "steps_calculated": 82, "highest_rise_of_the_group's_centre_Å": 3.14, "kinetic_energy_along_the_normal_eV": 0.06, "binding_that_remains_eV": 0.16, "spare_eV": -0.19, "gained_by_changes_of_spin_state_eV": 0.03, "drift_of_the_total_energy_%_of_the_kick": 1.2}, {"kick_eV": 7.624, "outcome": "OH leaves", "after_fs": 75, "steps_calculated": 65, "highest_rise_of_the_group's_centre_Å": 3.35, "kinetic_energy_along_the_normal_eV": 0.57, "binding_that_remains_eV": 0.17, "spare_eV": 0.3, "gained_by_changes_of_spin_state_eV": 0.01, "drift_of_the_total_energy_%_of_the_kick": 1.2}, {"kick_eV": 8.7, "outcome": "OH leaves", "after_fs": 55, "steps_calculated": 48, "highest_rise_of_the_group's_centre_Å": 3.39, "kinetic_energy_along_the_normal_eV": 1.87, "binding_that_remains_eV": 0.16, "spare_eV": 1.6, "gained_by_changes_of_spin_state_eV": 0.19, "drift_of_the_total_energy_%_of_the_kick": 1.2}], "the_slowest_flight_that_left": {"about": "In r²SCAN, after the kick of 7.624 eV. The rise, the kinetic energy and the pull are along the normal, for the centre of mass of the kicked atoms with any ligands that hung on them, less any that have broken away. Their moment is that within the PAW spheres, which hold only part of it.", "columns": ["fs", "rise_Å", "kinetic_energy_eV", "the_cell's_potential_energy_eV", "pull_back_eV_per_Å", "moment_μB"], "rows": [[5.84, 0.52, 6.16, 1.42, 4.06, 0.0], [12.97, 1.06, 4.0, 3.29, 3.69, 0.0], [20.83, 1.53, 2.45, 4.6, 2.94, 0.0], [31.49, 2.02, 1.45, 5.46, 1.46, 0.52], [44.96, 2.51, 0.94, 5.98, 0.74, 0.62], [62.96, 3.04, 0.66, 6.35, 0.4, 0.65]], "hardest_pull_eV_per_Å": 4.16, "at_a_rise_of_Å": 0.68, "as_OH_comes_clear": {"angle_from_the_normal_deg": 39, "kinetic_energy_of_its_sideways_motion_eV": 0.37, "kinetic_energy_of_its_rotation_and_vibration_eV": 0.04, "kinetic_energy_of_the_slab_eV": 0.3, "largest_move_of_an_atom_of_the_slab_Å": 0.55}}, "tests_of_the_method": {"The frozen removal energy in r²SCAN on a shifted 2×2 mesh": {"eV": 6.0, "difference_eV": 0.0, "difference_%": 0.1}}, "structure": {"about": "In Å, with atoms counted from 0.", "cell": [[10.922, 0.0, 0.0], [0.068, 10.791, 0.0], [0.0, 0.0, 25.7]], "symbols": ["N", "O", "Si", "N", "N", "Si", "Si", "N", "Si", "N", "Si", "Si", "N", "Si", "N", "Si", "Si", "N", "N", "N", "N", "N", "O", "Si", "O", "O", "Si", "N", "N", "Si", "Si", "N", "Si", "Si", "N", "Si", "Si", "O", "O", "Si", "N", "N", "O", "N", "N", "Si", "O", "N", "N", "Si", "O", "N", "Si", "Si", "Si", "N", "Si", "N", "N", "Si", "N", "Si", "Si", "Si", "N", "N", "N", "O", "O", "N", "O", "Si", "Si", "O", "Si", "Si", "N", "O", "N", "Si", "N", "Si", "N", "Si", "N", "H", "H", "H", "H", "H", "H", "H", "H", "H", "H", "H", "H", "H", "H", "H", "H", "O", "H", "O", "H", "N", "H", "H", "O", "H", "O", "H", "N", "H", "H"], "positions": [[0.896, 10.101, 2.853], [9.733, 1.228, 3.785], [10.594, 10.637, 3.956], [7.094, 8.241, 3.956], [2.712, 3.195, 4.079], [10.137, 7.73, 4.165], [4.576, 6.609, 4.206], [9.49, 9.339, 4.226], [7.427, 6.565, 4.23], [7.232, 0.273, 4.261], [1.631, 9.395, 4.302], [1.142, 3.917, 4.402], [7.762, 3.068, 4.436], [8.35, 1.5, 4.583], [0.922, 7.84, 4.628], [7.85, 9.495, 4.861], [3.59, 1.934, 4.909], [8.939, 6.819, 5.06], [6.018, 6.035, 5.082], [0.775, 10.541, 5.269], [3.588, 7.161, 5.469], [1.164, 5.246, 5.554], [0.424, 2.97, 5.571], [1.85, 6.815, 5.665], [4.874, 2.335, 5.835], [2.588, 1.441, 6.069], [8.107, 3.356, 6.133], [8.503, 1.684, 6.304], [9.365, 4.446, 6.44], [9.002, 6.091, 6.548], [0.161, 4.258, 6.594], [7.649, 9.655, 6.616], [1.459, 0.439, 6.61], [6.163, 5.465, 6.73], [6.686, 3.827, 6.952], [3.834, 7.179, 7.191], [7.768, 0.534, 7.255], [2.45, 10.034, 7.278], [10.336, 6.604, 7.296], [5.57, 2.562, 7.292], [2.104, 7.258, 7.349], [7.524, 6.305, 7.395], [4.797, 5.891, 7.499], [0.436, 1.039, 7.892], [6.267, 1.102, 7.966], [1.81, 8.778, 8.079], [4.387, 8.371, 8.158], [0.421, 4.015, 8.327], [0.139, 9.105, 8.085], [7.959, 9.213, 8.334], [4.616, 3.348, 8.326], [8.804, 10.729, 8.536], [10.425, 7.636, 8.558], [0.838, 2.414, 8.875], [10.47, 10.611, 8.686], [8.825, 7.914, 8.976], [7.999, 6.415, 9.04], [2.456, 2.225, 9.344], [6.64, 9.344, 9.443], [5.929, 0.19, 9.463], [8.985, 5.158, 9.77], [3.986, 8.98, 9.677], [10.749, 5.07, 9.719], [3.684, 3.369, 9.62], [2.309, 8.679, 9.733], [0.366, 6.738, 9.709], [4.315, 10.69, 9.779], [10.915, 2.149, 10.277], [3.175, 4.815, 10.117], [6.878, 6.463, 10.31], [10.73, 10.475, 10.316], [3.245, 1.129, 10.442], [1.369, 7.672, 10.788], [6.615, 1.049, 10.685], [6.447, 8.11, 10.733], [7.719, 5.069, 11.004], [4.358, 2.429, 10.92], [6.733, 3.771, 10.948], [4.773, 8.213, 10.968], [0.333, 0.878, 11.248], [0.608, 4.573, 11.169], [2.248, 5.014, 11.481], [2.016, 0.676, 11.545], [6.011, 2.378, 11.41], [2.343, 6.682, 11.798], [0.708, 9.594, 2.0], [6.426, 8.573, 3.28], [3.106, 3.447, 3.18], [6.286, 0.528, 4.525], [7.761, 3.693, 3.649], [10.115, 7.177, 2.79], [3.903, 5.499, 3.486], [4.85, 7.588, 3.139], [7.608, 5.787, 2.981], [3.095, 9.39, 4.338], [0.412, 4.178, 3.15], [4.053, 0.94, 3.923], [4.242, 7.465, 11.414], [2.208, 6.923, 12.777], [2.283, 10.743, 12.231], [0.335, 3.676, 11.549], [0.475, 8.47, 11.901], [10.777, 9.108, 11.51], [7.34, 8.539, 12.037], [7.753, 7.803, 12.511], [8.303, 5.276, 12.588], [8.075, 4.568, 13.276], [9.274, 5.559, 12.686], [10.496, 0.974, 12.672], [9.538, 0.863, 12.68], [2.839, 4.15, 12.723], [3.351, 3.37, 12.435], [6.308, 2.182, 13.078], [5.913, 2.841, 13.739], [6.256, 1.241, 13.452]], "held_atoms": [0, 1, 2, 3, 4, 5, 6, 7, 8, 9, 10, 11, 12, 13, 14, 15, 16, 17, 18, 19, 20, 21, 22, 23, 24, 25, 26, 27, 28, 29, 30, 85, 86, 87, 88, 89, 90, 91, 92, 93, 94, 95, 96], "kicked_atoms": [110, 111], "direction_of_the_kick": [0, 0, 1], "moves_of_over_0.2_Å_by_the_end_of_the_trial_at_7.624_eV": {"O 68": [0.13, -0.11, 0.52], "Si 81": [-0.11, 0.0, 0.3], "N 84": [-0.03, 0.02, 0.22], "H 98": [-0.2, 0.08, 0.17], "O 110": [-0.64, 1.03, 3.33], "H 111": [-2.04, 1.42, 3.69]}}, "run_times": ["r²SCAN relaxation in VASP (115 atoms): 562 s on 32 vCPUs (Intel Xeon).", "single point in VASP (r²SCAN), 7 runs (113 to 115 atoms): 48 to 264 s each on 32 vCPUs (AMD EPYC, Intel Xeon).", "single points of a free atom or molecule in VASP, in several spin states (r²SCAN), 4 runs (2 atoms): 53 to 87 s each on 16 vCPUs (AMD EPYC, Intel Xeon).", "a leg of a r²SCAN trajectory in VASP, 4 runs (115 atoms): 210 to 4,543 s each on 32 vCPUs (AMD EPYC).", "single points in VASP (r²SCAN, r²SCAN+rVV10, PBEsol, RPBE), 2 runs (113 to 115 atoms): 89 to 200 s each on 32 vCPUs (AMD EPYC, Intel Xeon).", "single points of a free atom or molecule in VASP, in several spin states (r²SCAN, r²SCAN+rVV10, PBEsol, RPBE) (2 atoms): 95 s on 16 vCPUs (Intel Xeon).", "r²SCAN single point in VASP, with Bader's charges by critic2 (115 atoms): 102 s on 32 vCPUs (AMD EPYC).", "single points in VASP (r²SCAN, HSE06), 2 runs (113 to 115 atoms): 320 to 512 s each on 32 vCPUs (AMD EPYC).", "single points of a free atom or molecule in VASP, in several spin states (r²SCAN, HSE06) (2 atoms): 59 s on 16 vCPUs (AMD EPYC)."]}